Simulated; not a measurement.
{"formula": "La3Ru2Ga4", "space_group": "C2/m", "property": "relaxed structure and formation energy", "method": {"name": "r²SCAN", "program": "dft", "known_error": "On alloys and other crystals with few anions or none in our tests, it missed measured formation enthalpies by 0.05 eV per atom and volumes by 1.5% on average. Its competing phases and elements may have used any of our builds. Put on one zero, their energies agreed within 0.13 meV per atom in nine of ten, but about one magnetic run in fifty ended in another state."}, "notes": ["A learned potential took the relaxation's first steps, and DFT finished it. No distortion of lower symmetry was looked for, except any that an order of spins or orbitals brings, so the crystal may be unstable against one.", "The hull is built from a list of measured and predicted phases of these elements, in the same method. Most of those were relaxed by a learned potential and then loosely by DFT, which in a few left the potential's cell as it was.", "In our tests the cohesive energies of 22 transition metals missed by 0.4 eV per atom on average, and a compound carries its elements' errors in proportion.", "The states at the Fermi level are averaged over about 0.1 eV.", "A label such as La1 counts that element's sites, in the structure's order.", "The formation energy is relative to double hcp La, hcp Ru and α-Ga.", "Our list of phases has no other structure of this formula, so none was compared."], "structure": {"cell": {"a": 10.51, "b": 4.633, "c": 8.387, "beta": 101.21}, "sites": [["La", "2a", 0, 0, 0], ["La", "4i", 0.3838, 0, 0.3057], ["Ru", "4i", 0.3132, 0, 0.6284], ["Ga", "4i", 0.1052, 0, 0.4137], ["Ga", "4i", 0.2853, 0, 0.9147]], "relaxed_in": "r²SCAN", "before_relaxation": {"source": "a calculated one from the Alexandria database", "space_group": "C2/m", "cell": {"a": 10.518, "b": 4.665, "c": 8.408, "beta": 101.49}, "sites": [["La", "2a", 0, 0, 0], ["La", "4i", 0.382, 0, 0.3053], ["Ru", "4i", 0.3139, 0, 0.6271], ["Ga", "4i", 0.1021, 0, 0.4115], ["Ga", "4i", 0.2859, 0, 0.9152]]}}, "values": {"formation_energy_eV_per_atom": -0.603, "energy_above_hull_meV_per_atom": 71, "cohesive_energy_eV_per_atom": 4.57, "band_gap_eV": 0.0, "states_at_fermi_level_per_eV_per_atom": 0.44, "unenhanced_sommerfeld_coefficient_mJ_per_K2_per_mol_of_atoms": 1.05, "density_g_per_cm3": 7.44, "volume_Å3_per_atom": 22.25, "magnetic_order": "none", "dimensions_of_bonding": 3, "is_polar": false, "nearest_neighbours_Å": {"Ru–Ga": 2.47, "La–Ru": 2.94, "La–Ga": 3.22}, "neighbours": {"La1": "8 Ga (6 at 3.22 and 2 at 3.43 Å) and 4 La at 3.83 Å", "La2": "4 Ru (1 at 2.94, 1 at 3.12 and 2 at 3.22 Å), 8 Ga at 3.23 to 3.29 Å and 3 La (1 at 3.67 and 2 at 3.83 Å)", "Ru": "4 Ga (1 at 2.47, 2 at 2.52 and 1 at 2.55 Å) and 4 La (1 at 2.94, 1 at 3.12 and 2 at 3.22 Å)", "Ga1": "3 Ru (2 at 2.52 and 1 at 2.55 Å), 1 Ga at 2.87 Å and 6 La at 3.23 to 3.43 Å", "Ga2": "1 Ru at 2.47 Å, 2 Ga at 2.89 Å and 6 La (3 at 3.22, 1 at 3.24 and 2 at 3.27 Å)"}, "shortest_distances_of_other_pairs_Å": {"Ru–Ru": 3.26}, "lowest_mixture_of_other_formulas": [{"formula": "LaRuGa", "space_group": "P4/nmm", "share_of_atoms": 0.667, "formation_energy_eV_per_atom": -0.601, "structure_is_by_analogy": true}, {"formula": "LaGa2", "space_group": "P6/mmm", "share_of_atoms": 0.333, "formation_energy_eV_per_atom": -0.819, "structure_is_from": "the Materials Project"}], "energy_above_that_mixture_meV_per_atom": 71}, "notes_on_the_results": {"notes": ["No lower state came from starting with parallel or opposed spins."]}, "run_times": {"relaxation_and_ground_state": ["The learned potential PET-MAD, first guess at the structure, which DFT may not use (9 atoms): 15 s on 4 vCPUs (AMD EPYC).", "r²SCAN single point, 3 runs (9 atoms): from 12 s (180 k-points, light settings) to 15 s (50 k-points, spin-polarised) on 4 vCPUs (AMD EPYC), summing to 41 s.", "r²SCAN single point, 9 runs: from 7 s (9 atoms, 180 k-points, spin-polarised, light settings) to 21 s (18 atoms, 90 k-points, spin-polarised, light settings) on 16 vCPUs (AMD EPYC), summing to 1.9 min.", "r²SCAN relaxation (9 atoms, 200 k-points, 8 steps): 20 s on 16 vCPUs (AMD EPYC).", "r²SCAN single point with band energies (9 atoms, 240 k-points, bands at 314 k-points): 18 s on 16 vCPUs (AMD EPYC).", "Together these used 44 vCPU-minutes."]}}